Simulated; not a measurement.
{"formula": "Zn2GeO4", "space_group": "R-3", "property": "relaxed structure and ground state", "method": {"name": "revPBE", "program": "dft", "in_general": "The crystal is relaxed with density functional theory in a plane-wave PAW code, using revPBE, a GGA functional, with spin. DFT starts from a learned potential's guess (PET-MAD or PET-OMat) where that lies near the starting structure, and from the starting structure too where the guess goes far. A few collinear magnetic orders are tried wherever a moment survives, and the relaxation keeps the starting symmetry unless such an order lowers it. All this is at 0 K, for perfectly ordered crystals, without zero-point energy, spin–orbit coupling, a Hubbard U or long-range dispersion forces."}, "structure": {"cell": {"a": 14.573, "c": 9.729}, "sites": [["Zn", "18f", 0.0171, 0.2098, 0.084], ["Zn", "18f", 0.0221, 0.2135, 0.4172], ["Ge", "18f", 0.0162, 0.2117, 0.7501], ["O", "18f", 0.0019, 0.3265, 0.7487], ["O", "18f", 0.0805, 0.2069, 0.9039], ["O", "18f", 0.0837, 0.2075, 0.5984], ["O", "18f", 0.0993, 0.2146, 0.2492]], "relaxed_in": "revPBE", "starting_structure": "a measured one from the Crystallography Open Database", "before_relaxation": {"space_group": "R-3", "cell": {"a": 14.27, "c": 9.581}, "sites": [["Zn", "18f", 0.021, 0.215, 0.083], ["Zn", "18f", 0.021, 0.215, 0.417], ["Ge", "18f", 0.021, 0.215, 0.75], ["O", "18f", 0.001, 0.329, 0.75], ["O", "18f", 0.091, 0.221, 0.904], ["O", "18f", 0.091, 0.222, 0.597], ["O", "18f", 0.109, 0.223, 0.25]]}}, "values": {"volume_Å3_per_atom": 14.2, "density_g_per_cm3": 4.47, "formation_energy_eV_per_atom": -1.438, "band_gap_eV": 1.99, "least_direct_gap_eV": 1.99, "magnetic_order": "none"}, "measured": ["Measured at an unlisted temperature: a = 14.270 Å and c = 9.581 Å (Soviet Physics Crystallography 15, 387, 1970; COD 9014631). The relaxed volume is 5.9% larger. In the measured cell, the relaxed fractional coordinates put every atom within 0.19 Å of its measured place."], "notes_on_the_results": {"notes": ["Relaxed Zn₂GeO₄: space group R-3, 42 atoms in the primitive cell, 14.20 Å³ per atom, 4.47 g/cm³", "Neighbours: Zn1 and Zn2 have 4 O at 1.98 to 2.02 Å [ZnO₄ tetrahedron, angles 105 to 118°]. Ge has 4 O (1 at 1.78 and 3 at 1.79 Å) [GeO₄ tetrahedron]. O1, O2, O3 and O4 have 1 Ge at 1.78 to 1.79 Å and 2 Zn at 1.98 to 2.02 Å. The shortest Zn–Ge distance is 3.24 Å and Zn–Zn 3.24 Å.", "DFT ends in this structure both from the starting structure and from a learned potential's guess.", "Formation energy: −1.438 eV per atom, from hcp Zn (space group P6_3/mmc), Ge (space group Fd-3m) and O₂ molecules.", "Magnetism: no moments survive from a start with parallel spins.", "Band gap (revPBE): 1.99 eV, direct, at Γ."]}, "run_times": {"this_calculation": ["The learned potential PET-MAD, first guess at the structure, which DFT may not use (42 atoms): 16 s on 4 vCPUs (AMD EPYC).", "revPBE single point, 3 runs (42 atoms): from 7 s (3×3×3 k-mesh, spin-polarised) to 9 s (4×4×4 k-mesh) on 16 vCPUs (AMD EPYC), summing to 25 s.", "revPBE relaxation, 2 runs (42 atoms, 3×3×3 k-mesh): 17 s (6 steps) and 23 s (5 steps) on 16 vCPUs (Intel Xeon).", "revPBE single point with band energies (42 atoms, 3×3×3 k-mesh, bands at 47 k-points): 19 s on 16 vCPUs (AMD EPYC).", "revPBE single point with band energies (42 atoms, 3×3×3 k-mesh, bands at 3 k-points): 10 s on 4 vCPUs (AMD EPYC).", "Together these used 24 vCPU-minutes."]}}